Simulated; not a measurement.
{"formula": "CuRh2S4", "space_group": "Fd-3m", "property": "electron–phonon coupling and superconductivity", "method": {"name": "Harmonic phonons and their coupling to the electrons by linear response in r²SCAN, without spin–orbit coupling, and then the isotropic Eliashberg equations, with an assumed μ* of 0.13, the conventional value (arXiv:cond-mat/9604124), which we take at the phonons' root mean square energy", "program": "dft", "known_error": "In our tests on 39 superconductors it gave 0.3 to 5.5 times the measured transition temperature, and typically 1.3 times, on 20 its λ was typically 1.5 times the value inferred from experiment, and a few metals that hardly superconduct, or don't, got transitions of up to 12 K."}, "notes": ["The mesh of phonons stands for a supercell 14 Å wide. The electrons' smearing of 0.4 eV, with which the phonons were calculated, can hide a weak charge-density wave. For the sums over the Fermi surface, the phonons and their coupling were interpolated onto a much denser mesh.", "Our own script gets the gap at 0 K, which is Δ and not 2Δ, from the isotropic transition by Mitrović's fit, the coherence length from that gap, and the penetration depth from λ and the plasma energy, as means over directions for a crystal without defects."], "caution": "Some of these results are doubtful; see the notes after them.", "structure": {"origin_choice": 2, "cell": {"a": 9.804}, "sites": [["Cu", "8a", 0.125, 0.125, 0.125], ["Rh", "16d", 0.5, 0.5, 0.5], ["S", "32e", 0.2588, 0.2588, 0.2588]], "relaxed_in": "r²SCAN", "starting_structure": "a measured one from the Crystallography Open Database"}, "values": {"electron_phonon_coupling_lambda": 0.63, "lambda_by_the_element_that_moves": {"Cu": 0.13, "Rh": 0.28, "S": 0.23}, "three_lowest_branches_share_of_lambda_percent": 36, "most_strongly_coupled_share_of_the_zone_that_gives_half_of_lambda_percent": 44, "superconducting_temperature_K": 3.1, "superconducting_temperature_at_other_mu_star_K": {"0.10": 4.4, "0.16": 2.0}, "superconducting_temperature_anisotropic_K": 3.2, "superconducting_temperature_by_mcmillans_formula_K": 3.6, "superconducting_temperature_by_allen_and_dynes_formula_K": 3.7, "superconducting_gap_meV": 0.47, "gap_spread_percent": 28, "london_penetration_depth_nm": 130, "coherence_length_nm": 48, "sommerfeld_coefficient_with_phonon_enhancement_mJ_per_K2_per_mol_of_formula_units": 20, "states_of_both_spins_at_fermi_level_per_eV_per_atom": 0.73, "plasma_energy_eV": 1.9, "root_mean_square_fermi_speed_1e6_m_per_s": 0.18, "coupling_weighted_logarithmic_mean_phonon_energy_meV": 16, "coupling_weighted_root_mean_square_phonon_energy_meV": 23, "lambda_times_mean_square_phonon_energy_meV2": 320, "phonon_energy_below_which_half_of_lambda_lies_meV": 15, "highest_phonon_energy_meV": 48}, "measured": ["The measured superconducting critical temperature is 4.7 K (quoted by Hart et al., arXiv:cond-mat/9906209, 1999).", "Measured: superconducting temperature 4.7 K (spinel).", "Measured: superconducting temperature 4.8 K."], "ground_state": {"method": "r²SCAN", "program": "dft", "energy_above_hull_meV_per_atom": 0, "magnetic_order": "none"}, "notes_on_the_results": {"notes": ["The anisotropic transition temperature is from equations that let the gap vary over the Fermi surface, and follow the density of states away from the Fermi level. At a quarter of that temperature, the middle 90% of the states at the Fermi level have gaps of 0.42 to 0.56 meV, a spread of 28% of their mean.", "With an eighth of the points on the mesh for the Fermi surface, λ comes out 7% higher, and the transition 0.8 K higher. The density of states on the mesh for the Fermi surface is 3% below the converged one, so λ is probably about as much too low. The figure that is given for the states at the Fermi level is the converged one, and not the mesh's. The phonons' own mesh wasn't refined.", "The Fermi level lies on a narrow peak, where the density of states is 33% above its mean over about 0.2 eV either way. The smeared phonons don't feel that peak, and scattering would wash it out, so λ may be too high."]}, "run_times": {"this_property": ["r²SCAN single point, 2 runs (14 atoms): 5 s (7×7×7 k-mesh) and 6 s (4×4×4 k-mesh) on 4 vCPUs (AMD EPYC).", "r²SCAN relaxation (14 atoms, 6×6×6 k-mesh, 2 steps): 9 s on 4 vCPUs (Intel Xeon 6975P-C).", "r²SCAN DFPT electron–phonon coupling with its ground state, Boltzmann resistivity and Eliashberg equations (14 atoms, 4×4×4 k-mesh, 2×2×2 q-mesh, 12×12×12 fine k- and q-mesh): 37 min on 16 vCPUs (AMD EPYC).", "Together these used 9.8 vCPU-hours."]}}